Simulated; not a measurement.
{"formula": "Cu5Zn2Ge", "space_group": "I4/mmm", "property": "plasma frequency and Fermi velocity", "method": {"name": "r²SCAN", "program": "The DFT code and BoltzTraP2 26.3.1", "known_error": "In our tests on 28 metals, its plasma frequencies missed the measured ones by 13% in the median and were mostly too high, most of all in the magnets Fe and FeSn, at 1.7 and 2.6 times the measured."}, "notes": ["BoltzTraP2 interpolated the bands from 525 irreducible k-points. The sums over the Fermi surface are at 300 K, without spin–orbit coupling. The plasma frequency is Drude's, unscreened. All electrons are taken to have one mean free path λ, which isn't calculated. Correlations that make electrons heavier are left out."], "structure": {"cell": {"a": 3.783, "c": 13.867}, "sites": [["Cu", "2a", 0, 0, 0], ["Cu", "8g", 0, 0.5, 0.1242], ["Zn", "4e", 0, 0, 0.2469], ["Ge", "2b", 0, 0, 0.5]], "relaxed_in": "r²SCAN", "starting_structure": "a calculated one from the Alexandria database"}, "values": {"plasma_frequency_eV": 7.78, "rms_fermi_velocity_1e5_m_per_s": 10.8, "resistivity_times_mean_free_path_1e-16_ohm_m2": 9.11, "lowest_plasma_frequency_eV": 7.72, "highest_plasma_frequency_eV": 7.81, "resistivity_times_mean_free_path_along_best_axis_1e-16_ohm_m2": 9.02, "resistivity_times_mean_free_path_along_worst_axis_1e-16_ohm_m2": 9.29}, "ground_state": {"method": "r²SCAN", "program": "dft", "energy_above_hull_meV_per_atom": 38, "magnetic_order": "none"}, "notes_on_the_results": {"notes": ["The plasma frequency is 7.81 eV in the ab plane and 7.72 along c, with a root mean square of 7.78. On their own k-mesh, these sums have 0.24 states per eV and atom at the Fermi level.", "The resistivity times λ is 9.02 × 10⁻¹⁶ Ω m² in the ab plane and 9.29 along c, with a harmonic mean of 9.11."]}, "run_times": {"this_property": ["r²SCAN single point with band energies, 2 runs (8 atoms, 512 k-points): 16 s (bands at 87 k-points) and 23 s (bands at 210 k-points) on 4 vCPUs (AMD EPYC).", "r²SCAN single point with band energies, 3 runs (8 atoms, 512 k-points): from 11 s (bands at 320 k-points) to 17 s (bands at 525 k-points) on 16 vCPUs (AMD EPYC), summing to 40 s.", "BoltzTraP2, band interpolation and Boltzmann transport, 3 runs (8 atoms, 6 bands): from 11 s (87 irreducible k-points) to 15 s (525 irreducible k-points) on 4 vCPUs (AMD EPYC), summing to 37 s.", "Together these used 16 vCPU-minutes."]}}